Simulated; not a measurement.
{"material": "V₃Sb on AlN(10-10)", "family": "contacts to nitride semiconductors", "design": {"semiconductor": "AlN", "face": "(10-10)", "contact": "V3Sb"}, "name": "V₃Sb on AlN(10-10)", "semiconductor": "AlN", "semiconductor_face": "(10-10)", "contact": "V3Sb", "contact_structure": "relaxed from COD 1538993", "contact_space_group": "Pm-3n", "spin": "none, so any magnetic order is left out", "terminating_element": null, "segregated_element": null, "method": "Periodic cells of alternating semiconductor and contact, each with two interfaces and its own orientation of the contact, which takes the strain. The learned potential PET-MAD chose each cell's endings and arrangement. Our DFT code then relaxed all but the semiconductor's middle in r²SCAN (PAW, 480 eV). A barrier joins r²SCAN's Fermi level to the bulk's HSE06 band edges through the electrostatic potential in that middle, with spin–orbit coupling in the valence edge. It and the interface energy are means of the cell's two interfaces. The interface energy is against the bulk semiconductor and the strained contact, whose strain energy is the learned potential's, at the chemical potentials given, which are in the middle of any range that is left free, and against the pure element for any added atoms. That with no reservoir has each cell at the potentials that favour it least, of those that the two crystals allow. A relaxation has settled once its forces are under 0.12 eV/Å and the next step promises under 0.03 eV, or once they are under 0.35 eV/Å and two steps have gained under 0.03 eV.", "check_against_measurements": {"summary": "This method failed its comparison with measurements on such contacts. Against published electron barriers of 13 contacts on GaN and AlN, it was 1.16 eV off (root mean square), though studies of n-type and p-type layers differ by more than that among themselves. Within one study, the difference between two contacts was 1.00 eV off, which is worse than the 0.42 eV of predicting none. AlGaN₂, BN, most compounds and interface energies are unchecked. That comparison came before the search was made to favour stoichiometric faces, and a rerun of most of its cases was still worse than predicting none. The calculated gaps of GaN and AlN are 3.15 and 5.61 eV, against a measured 3.43 (Liu et al., MRS Proceedings) and 6.02 (Physical Review B 82, 075208, 2010). So these values are this method's, and aren't known to be a real contact's.", "properties": {}}, "notes": ["with one cell, the barrier is that of the arrangement found, and another search could give a different one", "every interface is clean and at 0 K; the search lets the outer 3 to 4 Å of each crystal mix, which for a reactive metal can take up most or all of the contact, as that may be only 11 Å thick", "the search is short and can miss the lowest arrangement, and the barriers have no image lowering or band bending", "the k-mesh is shifted to leave out the zone's centre, so states at a band's very edge aren't sampled; a negative barrier means that the Fermi level lies in the band, and its size is rough", "VASP supplied the band edges' small steps from the k-mesh to the true extrema, and the spin–orbit shift", "in choosing the cells, any more or less N than a stoichiometric face has was priced at whichever end of the semiconductor's range of chemical potentials favours it least"], "electron_barrier_eV": 1.99, "hole_barrier_eV": 3.62, "hse06_band_gap_eV": 5.61, "interface_energy_J_per_m2": 2.28, "interface_energy_with_no_reservoir_J_per_m2": 2.41, "values_are": "means over the cells", "cells_without_a_result": 0, "barrier_standard_error_eV": 0.27, "barrier_standard_error_is": "from the 0.27 eV by which such a contact's cells usually scatter", "chemical_potentials_against_the_elements_eV": {"Al": -1.63, "N": -1.63, "V": -0.19, "Sb": -0.56}, "cells": [{"contact_face": "(100)", "contact_strains_percent": [1.4, -5.0], "area_angstrom2": 46.3, "formula": "Al54N54Sb14V38", "electron_barrier_eV": 1.99, "hole_barrier_eV": 3.62, "interface_energy_J_per_m2": 2.28, "k_mesh": [6, 4, 1], "largest_force_eV_per_angstrom": 0.091, "relaxation_settled": true, "thickest_mixed_layer_angstrom": 0.0, "contact_atoms": 52, "contact_atoms_over_3.6_angstrom_from_the_semiconductors": 40, "structure_from_the_learned_potential": {"lattice_angstrom": [[0.0, 4.974, 0.0], [-9.318, 0.0, 0.0], [-3.105, 2.485, 41.47]], "species": ["V", "V", "V", "V", "Sb", "Sb", "V", "V", "Sb", "Sb", "V", "V", "V", "N", "N", "Al", "N", "Al", "Al", "Al", "N", "Al", "Al", "N", "N", "N", "N", "Al", "N", "Al", "Al", "N", "N", "N", "Al", "Al", "Al", "Al", "N", "Al", "N", "Al", "N", "Al", "N", "Al", "N", "Al", "N", "Al", "N", "Al", "N", "Al", "N", "Al", "N", "Al", "N", "Al", "N", "Al", "N", "Al", "N", "Al", "N", "Al", "N", "Al", "N", "Al", "N", "Al", "N", "Al", "N", "Al", "N", "Al", "N", "Al", "N", "Al", "N", "Al", "N", "Al", "N", "Al", "N", "Al", "N", "Al", "N", "Al", "N", "Al", "Al", "Al", "N", "N", "N", "Al", "Al", "N", "Al", "N", "N", "N", "N", "Al", "Al", "N", "Al", "Al", "Al", "N", "Al", "N", "N", "V", "V", "V", "Sb", "Sb", "V", "V", "Sb", "Sb", "V", "V", "V", "V", "V", "V", "Sb", "Sb", "V", "V", "V", "V", "V", "V", "V", "V", "V", "V", "Sb", "Sb", "V", "V", "Sb", "Sb", "V", "V", "V", "V", "V", "V"], "cartesian_positions_angstrom": [[-5.968, 1.704, -15.915], [-5.935, 4.258, -15.843], [-1.251, 1.704, -15.796], [-1.275, 4.24, -15.752], [-3.632, 2.913, -15.748], [-8.255, 2.983, -15.712], [-3.469, 0.378, -14.603], [-8.188, 0.476, -14.481], [-5.746, 0.661, -13.488], [-1.239, 0.588, -13.344], [-6.901, 3.105, -13.323], [-2.602, 3.058, -13.289], [-9.295, 3.045, -13.16], [-3.078, 3.09, -11.33], [-6.267, 3.083, -11.272], [-3.101, 4.973, -11.226], [-9.309, 3.083, -11.174], [-9.295, 4.941, -11.054], [-6.23, 4.918, -11.054], [-4.667, 2.504, -10.43], [-4.633, 0.599, -10.335], [-1.566, 2.494, -10.327], [-7.757, 2.483, -10.308], [-1.569, 0.594, -10.281], [-7.764, 0.6, -10.26], [-4.657, 3.076, -8.605], [-1.561, 3.077, -8.542], [-4.643, 4.975, -8.501], [-7.765, 3.076, -8.525], [-1.566, 4.971, -8.468], [-7.764, 4.968, -8.446], [-6.197, 0.595, -7.628], [-3.113, 0.599, -7.617], [-0.007, 0.594, -7.614], [-3.119, 2.495, -7.633], [-6.198, 2.495, -7.633], [-0.006, 2.491, -7.613], [-6.207, 0.012, -5.812], [-6.208, 3.087, -5.85], [-3.108, 0.011, -5.809], [-3.109, 3.087, -5.85], [-0.002, 0.01, -5.804], [-0.002, 3.088, -5.838], [-7.765, 2.501, -4.931], [-7.765, 0.602, -4.931], [-4.659, 2.501, -4.931], [-4.659, 0.602, -4.931], [-1.553, 2.501, -4.931], [-1.553, 0.602, -4.931], [-4.659, 0.014, -3.138], [-4.659, 3.089, -3.138], [-1.553, 0.014, -3.138], [-1.553, 3.089, -3.138], [-7.765, 0.014, -3.138], [-7.765, 3.089, -3.138], [-6.212, 2.501, -2.242], [-6.212, 0.602, -2.242], [-3.106, 2.501, -2.242], [-3.106, 0.602, -2.242], [0.0, 2.501, -2.242], [0.0, 0.602, -2.242], [-3.106, 0.014, -0.448], [-3.106, 3.089, -0.448], [0.0, 0.014, -0.448], [0.0, 3.089, -0.448], [-6.212, 0.014, -0.448], [-6.212, 3.089, -0.448], [-4.659, 2.501, 0.448], [-4.659, 0.602, 0.448], [-1.553, 2.501, 0.448], [-1.553, 0.602, 0.448], [-7.765, 2.501, 0.448], [-7.765, 0.602, 0.448], [-1.553, 0.014, 2.242], [-1.553, 3.089, 2.242], [-7.765, 0.014, 2.242], [-7.765, 3.089, 2.242], [-4.659, 0.014, 2.242], [-4.659, 3.089, 2.242], [-3.106, 2.501, 3.138], [-3.106, 0.602, 3.138], [0.0, 2.501, 3.138], [0.0, 0.602, 3.138], [-6.212, 2.501, 3.138], [-6.212, 0.602, 3.138], [0.0, 0.014, 4.931], [0.0, 3.089, 4.931], [-6.212, 0.014, 4.931], [-6.212, 3.089, 4.931], [-3.106, 0.014, 4.931], [-3.106, 3.089, 4.931], [-1.555, 2.499, 5.809], [-1.557, 0.601, 5.85], [-7.767, 2.498, 5.804], [-7.766, 0.602, 5.838], [-4.654, 2.499, 5.812], [-4.655, 0.601, 5.849], [-7.769, 4.98, 7.613], [-4.644, 4.984, 7.632], [-1.564, 4.983, 7.632], [-1.558, 3.087, 7.617], [-7.77, 3.083, 7.614], [-4.642, 3.084, 7.628], [-6.21, 2.484, 8.446], [-0.011, 2.486, 8.468], [-6.211, 0.592, 8.525], [-3.089, 2.49, 8.5], [-0.007, 0.592, 8.542], [-3.103, 0.591, 8.603], [-6.209, 3.089, 10.26], [-0.013, 3.083, 10.282], [-6.201, 4.972, 10.308], [-0.011, 4.982, 10.326], [-3.077, 3.088, 10.334], [-3.111, 4.993, 10.427], [-4.675, 2.435, 11.053], [-7.74, 2.457, 11.056], [-7.754, 0.598, 11.174], [-1.546, 2.488, 11.225], [-4.711, 0.598, 11.272], [-1.524, 0.603, 11.329], [-7.742, 0.564, 13.157], [-1.049, 0.581, 13.288], [-5.343, 0.628, 13.321], [-9.002, 3.082, 13.345], [-4.19, 3.157, 13.49], [-6.632, 2.964, 14.475], [-1.913, 2.854, 14.6], [-6.701, 0.498, 15.712], [-2.078, 0.421, 15.752], [-9.04, 1.754, 15.751], [-9.014, 4.192, 15.795], [-4.38, 1.771, 15.84], [-4.417, 4.192, 15.916], [-6.66, 2.98, 16.908], [-2.031, 2.926, 16.968], [-4.354, 2.942, 18.306], [-9.004, 2.949, 18.231], [-5.525, 0.462, 18.234], [-0.857, 0.462, 18.227], [-7.846, 0.466, 18.235], [-3.195, 0.46, 18.266], [-6.696, 2.956, 19.538], [-2.006, 2.951, 19.548], [-4.351, 4.156, 20.762], [-9.009, 4.156, 20.707], [-4.349, 1.747, 20.765], [-9.008, 1.748, 20.705], [-6.678, 0.465, 20.734], [-2.019, 0.465, 20.739], [-6.665, 2.95, 21.924], [-2.037, 2.954, 21.933], [-4.346, 2.948, 23.239], [-9.013, 2.942, 23.163], [-5.517, 0.461, 23.245], [-0.866, 0.461, 23.237], [-7.853, 0.459, 23.207], [-3.187, 0.464, 23.236], [-6.689, 2.928, 24.505], [-2.001, 2.976, 24.563]]}, "structure_relaxed_in_r2scan": {"lattice_angstrom": [[0.0, 4.974, 0.0], [-9.318, 0.0, 0.0], [-3.131, 2.496, 41.464]], "species": ["V", "V", "V", "V", "Sb", "Sb", "V", "V", "Sb", "Sb", "V", "V", "V", "N", "N", "Al", "N", "Al", "Al", "Al", "N", "Al", "Al", "N", "N", "N", "N", "Al", "N", "Al", "Al", "N", "N", "N", "Al", "Al", "Al", "Al", "N", "Al", "N", "Al", "N", "Al", "N", "Al", "N", "Al", "N", "Al", "N", "Al", "N", "Al", "N", "Al", "N", "Al", "N", "Al", "N", "Al", "N", "Al", "N", "Al", "N", "Al", "N", "Al", "N", "Al", "N", "Al", "N", "Al", "N", "Al", "N", "Al", "N", "Al", "N", "Al", "N", "Al", "N", "Al", "N", "Al", "N", "Al", "N", "Al", "N", "Al", "N", "Al", "Al", "Al", "N", "N", "N", "Al", "Al", "N", "Al", "N", "N", "N", "N", "Al", "Al", "N", "Al", "Al", "Al", "N", "Al", "N", "N", "V", "V", "V", "Sb", "Sb", "V", "V", "Sb", "Sb", "V", "V", "V", "V", "V", "V", "Sb", "Sb", "V", "V", "V", "V", "V", "V", "V", "V", "V", "V", "Sb", "Sb", "V", "V", "Sb", "Sb", "V", "V", "V", "V", "V", "V"], "cartesian_positions_angstrom": [[-5.934, 1.694, -15.908], [-5.886, 4.25, -15.8], [-1.199, 1.694, -15.824], [-1.233, 4.239, -15.745], [-3.585, 2.88, -15.725], [-8.22, 2.992, -15.701], [-3.419, 0.315, -14.522], [-8.121, 0.486, -14.463], [-5.688, 0.693, -13.468], [-1.152, 0.627, -13.386], [-6.844, 3.126, -13.327], [-2.559, 3.094, -13.264], [-9.281, 3.071, -13.149], [-3.08, 3.108, -11.303], [-6.257, 3.106, -11.247], [-3.122, 4.996, -11.265], [-9.308, 3.113, -11.142], [-9.31, 4.965, -11.069], [-6.234, 4.938, -11.061], [-4.664, 2.516, -10.43], [-4.643, 0.616, -10.314], [-1.568, 2.507, -10.34], [-7.756, 2.5, -10.322], [-1.586, 0.614, -10.28], [-7.771, 0.621, -10.256], [-4.657, 3.087, -8.582], [-1.563, 3.088, -8.528], [-4.644, 4.986, -8.516], [-7.764, 3.089, -8.512], [-1.573, 4.983, -8.495], [-7.769, 4.981, -8.468], [-6.201, 0.601, -7.622], [-3.114, 0.605, -7.608], [-0.012, 0.601, -7.612], [-3.118, 2.502, -7.64], [-6.199, 2.503, -7.64], [-0.008, 2.502, -7.626], [-6.208, 0.013, -5.825], [-6.208, 3.088, -5.839], [-3.108, 0.013, -5.821], [-3.109, 3.088, -5.838], [-0.003, 0.012, -5.819], [-0.001, 3.088, -5.83], [-7.765, 2.501, -4.931], [-7.765, 0.602, -4.931], [-4.659, 2.501, -4.931], [-4.659, 0.602, -4.931], [-1.553, 2.501, -4.931], [-1.553, 0.602, -4.931], [-4.659, 0.014, -3.138], [-4.659, 3.089, -3.138], [-1.553, 0.014, -3.138], [-1.553, 3.089, -3.138], [-7.765, 0.014, -3.138], [-7.765, 3.089, -3.138], [-6.212, 2.501, -2.242], [-6.212, 0.602, -2.242], [-3.106, 2.501, -2.242], [-3.106, 0.602, -2.242], [0.0, 2.501, -2.242], [0.0, 0.602, -2.242], [-3.106, 0.014, -0.448], [-3.106, 3.089, -0.448], [0.0, 0.014, -0.448], [0.0, 3.089, -0.448], [-6.212, 0.014, -0.448], [-6.212, 3.089, -0.448], [-4.659, 2.501, 0.448], [-4.659, 0.602, 0.448], [-1.553, 2.501, 0.448], [-1.553, 0.602, 0.448], [-7.765, 2.501, 0.448], [-7.765, 0.602, 0.448], [-1.553, 0.014, 2.242], [-1.553, 3.089, 2.242], [-7.765, 0.014, 2.242], [-7.765, 3.089, 2.242], [-4.659, 0.014, 2.242], [-4.659, 3.089, 2.242], [-3.106, 2.501, 3.138], [-3.106, 0.602, 3.138], [0.0, 2.501, 3.138], [0.0, 0.602, 3.138], [-6.212, 2.501, 3.138], [-6.212, 0.602, 3.138], [0.0, 0.014, 4.931], [0.0, 3.089, 4.931], [-6.212, 0.014, 4.931], [-6.212, 3.089, 4.931], [-3.106, 0.014, 4.931], [-3.106, 3.089, 4.931], [-1.555, 2.5, 5.821], [-1.556, 0.601, 5.838], [-7.768, 2.499, 5.819], [-7.766, 0.602, 5.83], [-4.655, 2.5, 5.825], [-4.655, 0.601, 5.839], [-7.774, 4.989, 7.626], [-4.648, 4.991, 7.64], [-1.566, 4.99, 7.64], [-1.563, 3.092, 7.609], [-7.778, 3.089, 7.612], [-4.649, 3.089, 7.622], [-6.218, 2.495, 8.469], [-0.021, 2.498, 8.496], [-6.212, 0.603, 8.514], [-3.093, 2.5, 8.517], [-0.012, 0.602, 8.529], [-3.106, 0.601, 8.582], [-6.221, 3.109, 10.258], [-0.035, 3.102, 10.281], [-6.206, 4.989, 10.324], [-0.018, 4.995, 10.341], [-3.092, 3.104, 10.315], [-3.115, 5.004, 10.431], [-4.683, 2.452, 11.061], [-7.759, 2.48, 11.073], [-7.758, 0.628, 11.143], [-1.572, 2.51, 11.263], [-4.707, 0.621, 11.249], [-1.531, 0.622, 11.303], [-7.74, 0.588, 13.151], [-1.016, 0.611, 13.265], [-5.302, 0.646, 13.332], [-8.931, 3.117, 13.386], [-4.15, 3.186, 13.469], [-6.583, 2.981, 14.465], [-1.881, 2.808, 14.524], [-6.684, 0.512, 15.703], [-2.05, 0.4, 15.725], [-9.015, 1.759, 15.746], [-8.98, 4.188, 15.824], [-4.35, 1.77, 15.801], [-4.399, 4.187, 15.909], [-6.639, 2.99, 16.911], [-1.997, 2.909, 16.937], [-4.326, 2.925, 18.298], [-8.982, 2.934, 18.24], [-5.501, 0.447, 18.229], [-0.84, 0.457, 18.219], [-7.818, 0.452, 18.227], [-3.163, 0.449, 18.248], [-6.669, 2.948, 19.538], [-1.984, 2.946, 19.538], [-4.324, 4.145, 20.755], [-8.983, 4.145, 20.71], [-4.322, 1.744, 20.757], [-8.981, 1.744, 20.709], [-6.652, 0.46, 20.73], [-1.993, 0.46, 20.736], [-6.646, 2.946, 21.928], [-2.013, 2.949, 21.927], [-4.327, 2.935, 23.226], [-8.988, 2.927, 23.168], [-5.503, 0.458, 23.247], [-0.846, 0.449, 23.238], [-7.825, 0.45, 23.216], [-3.163, 0.454, 23.238], [-6.661, 2.911, 24.528], [-1.985, 2.991, 24.555]]}}], "notes_on_the_results": {"notes": ["the search could add or remove atoms at the chemical potentials given, as if from a reservoir, and the interface energy includes what that gained; had the two crystals been their only source, with pure elements left over, the same cells would give 2.41 J/m², or less if those elements reacted in turn"]}, "run_times": ["structure search with the learned potential PET-MAD (160 atoms): 1,080 s on 16 vCPUs (AMD EPYC).", "r²SCAN relaxation in our DFT code (160 atoms): 442 s on 16 vCPUs (Intel Xeon).", "r²SCAN single point in our DFT code (160 atoms): 2,323 s on 16 vCPUs (Intel Xeon)."]}